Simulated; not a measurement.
{"formula": "IrHBr4", "space_group": "C2/c", "property": "spin–orbit splittings at the band edges", "method": {"name": "r²SCAN with spin–orbit coupling", "program": "dft", "known_error": "In our tests on 11 semiconductors with no atom heavier than tellurium, r²SCAN's split-off energies were typically 5% under the measured ones (in Carrier and Wei, arXiv:cond-mat/0403409), while its gaps are usually too narrow, and its spin splittings have had only one test against measurement (Sakano et al., arXiv:1205.3005)."}, "notes": ["The bands, and so the gap, were made self-consistent with spin–orbit coupling, with no atom moved.", "The crystal has an inversion, which with time reversal keeps every level twofold, so no band's spins are split.", "Coordinates of k are in the reciprocal axes of the conventional cell.", "The remaining notes are on the crystal's structure and ground state.", "In our tests on compounds of Rh, Ir, Pd, Pt or Au with oxygen or a halogen, the gap in r²SCAN+rVV10 was typically 30 to 50% narrower than HSE06's, which may itself be too wide."], "values": {"r²SCAN_gap_without_the_coupling_eV": 1.94, "r²SCAN_gap_with_the_coupling_eV": 1.87, "valence_top_at": "near k = (0.4, 1, −0.06)", "conduction_bottom_at": "zone-boundary point k = (0, 1, 0)", "valence_spin_splitting_meV": 0, "valence_spin_splitting_coefficient_α_eV_Å": 0, "conduction_spin_splitting_meV": 0, "conduction_spin_splitting_coefficient_α_eV_Å": 0}, "structure": {"cell": {"a": 5.884, "b": 17.375, "c": 6.438, "beta": 95.07}, "sites": [["Ir", "4e", 0, 0.0517, 0.25], ["H", "4e", 0, 0.6477, 0.25], ["Br", "8f", 0.2322, 0.0492, 0.5932], ["Br", "8f", 0.2404, 0.1542, 0.1092]], "relaxed_in": "r²SCAN+rVV10", "starting_structure": "a calculated one from the Alexandria database"}, "ground_state": {"method": "r²SCAN+rVV10", "program": "dft", "energy_above_hull_meV_per_atom": 56, "magnetic_order": "none"}, "notes_on_the_results": {"notes": ["Without the coupling, neither edge is a threefold level that lies clear of the other bands, so no split-off energy is given."]}, "run_times": {"this_property": ["r²SCAN single point, 2 runs (12 atoms): 14 s (36 k-points) and 22 s (108 k-points) on 4 vCPUs (Intel Xeon).", "r²SCAN single point with band energies (12 atoms, 36 k-points, bands at 66 k-points): 14 s on 16 vCPUs (Intel Xeon).", "r²SCAN single point with band energies, 2 runs (12 atoms, 36 k-points): 14 s (bands at 15 k-points) and 16 s (bands at 35 k-points) on 4 vCPUs (Intel Xeon).", "r²SCAN+SOC single point with band energies (12 atoms, 36 k-points, with a search for the band edges over many further k-points): 15 s on 16 vCPUs (Intel Xeon).", "Together these used 12 vCPU-minutes."]}}